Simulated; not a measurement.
{"formula": "TiRh", "space_group": "Cmcm", "property": "relaxed structure and formation energy", "method": {"name": "r²SCAN", "program": "dft", "known_error": "On alloys and other crystals with few anions or none in our tests, it missed measured formation enthalpies by 0.05 eV per atom and volumes by 1.5% on average. Its competing phases and elements may have used any of our builds. Put on one zero, their energies agreed within 0.13 meV per atom in nine of ten, but about one magnetic run in fifty ended in another state."}, "notes": ["A learned potential took the relaxation's first steps, and DFT finished it. No distortion of lower symmetry was looked for, except any that an order of spins or orbitals brings, so the crystal may be unstable against one.", "The hull is built from a list of measured and predicted phases of these elements, in the same method. Most of those were relaxed by a learned potential and then loosely by DFT, which in a few left the potential's cell as it was.", "In our tests the cohesive energies of 22 transition metals missed by 0.4 eV per atom on average, and a compound carries its elements' errors in proportion.", "The states at the Fermi level are averaged over about 0.1 eV.", "A label such as Ti1 counts that element's sites, in the structure's order.", "The formation energy is relative to ω-Ti (lower in r²SCAN than its usual form) and fcc Rh."], "values": {"formation_energy_eV_per_atom": -0.814, "energy_above_hull_meV_per_atom": 0, "cohesive_energy_eV_per_atom": 5.88, "band_gap_eV": 0.0, "states_at_fermi_level_per_eV_per_atom": 0.49, "unenhanced_sommerfeld_coefficient_mJ_per_K2_per_mol_of_atoms": 1.16, "density_g_per_cm3": 8.3, "volume_Å3_per_atom": 15.08, "magnetic_order": "none", "dimensions_of_bonding": 3, "is_polar": false, "nearest_neighbours_Å": {"Ti–Rh": 2.51}, "neighbours": {"Ti1": "8 Rh (2 at 2.54, 4 at 2.61 and 2 at 2.67 Å) and 6 Ti (2 at 3.03, 2 at 3.10 and 2 at 3.32 Å)", "Ti2": "7 Rh (1 at 2.51, 4 at 2.66 and 2 at 3.01 Å) and 8 Ti (2 at 3.03, 4 at 3.29 and 2 at 3.32 Å)", "Rh1": "8 Ti (4 at 2.61, 2 at 2.67 and 2 at 3.01 Å) and 6 Rh (2 at 2.98 and 4 at 3.03 Å)", "Rh2": "7 Ti (1 at 2.51, 2 at 2.54 and 4 at 2.66 Å) and 4 Rh (2 at 2.98 and 2 at 3.03 Å)"}, "lowest_mixture_of_other_formulas": [{"formula": "Ti9Rh11", "space_group": "I4/m", "share_of_atoms": 0.769, "formation_energy_eV_per_atom": -0.842, "structure_is_from": "our own calculations"}, {"formula": "Ti2Rh", "space_group": "I4/mmm", "share_of_atoms": 0.231, "formation_energy_eV_per_atom": -0.667, "structure_is_from": "the Materials Project"}], "energy_above_that_mixture_meV_per_atom": -13}, "measured": ["Measured on TiRh (phase not stated): Sommerfeld coefficient 2.46 mJ/(K²·mol of atoms) (low-temperature specific heat).", "Measured on TiRh (phase not stated): band gap 0 eV (a metal, no gap).", "Measured on TiRh (phase not stated): density 8.31 g/cm³.", "Measured on TiRh (phase not stated): formation enthalpy -143 kJ/mol (calorimetry at 1400 K, high-temperature mixing calorimetry).", "Measured on TiRh (phase not stated): formation enthalpy -0.741 eV/atom (calorimetry at 1400 K, high-temperature mixing calorimetry).", "Measured on TiRh (P4/mmm): volume 14.95 Å³/atom (diffraction)."], "structure": {"cell": {"a": 3.026, "b": 18.694, "c": 4.264}, "sites": [["Ti", "4c", 0, 0.0603, 0.25], ["Ti", "4c", 0, 0.8035, 0.25], ["Rh", "4c", 0, 0.4425, 0.25], ["Rh", "4c", 0, 0.6692, 0.25]], "relaxed_in": "r²SCAN", "before_relaxation": {"source": "a guess, made by putting other elements into another crystal's structure, and relaxing or resizing it with learned potentials", "space_group": "Cmcm", "cell": {"a": 2.999, "b": 18.562, "c": 4.332}, "sites": [["Ti", "4c", 0, 0.0599, 0.25], ["Ti", "4c", 0, 0.8032, 0.25], ["Rh", "4c", 0, 0.4408, 0.25], ["Rh", "4c", 0, 0.6698, 0.25]]}}, "notes_on_the_results": {"notes": ["Learned potentials relaxed some other structures of this formula and put them higher, and DFT didn't calculate them, so one may still be lower. The nearest are in space groups P4/mmm and Pm-3m, and are estimated to lie about 20 and 40 meV per atom higher.", "The relaxed crystal is itself among the listed phases, one built by analogy with a form of ZrRh.", "No lower state came from starting with parallel spins."]}, "run_times": {"relaxation_and_ground_state": ["The learned potential PET-MAD, first guess at the structure, which DFT may not use (8 atoms): 14 s on 4 vCPUs (Intel Xeon).", "r²SCAN single point, 5 runs (8 atoms): from 7 s (336 k-points, light settings) to 18 s (336 k-points, spin-polarised, light settings) on 4 vCPUs, summing to 64 s.", "r²SCAN relaxation, 2 runs (8 atoms): 12 s (720 k-points, 5 steps) and 22 s (384 k-points, 7 steps) on 16 vCPUs.", "r²SCAN single point with band energies (8 atoms, 450 k-points, bands at 346 k-points): 11 s on 16 vCPUs (AMD EPYC).", "Together these used 17 vCPU-minutes."]}}